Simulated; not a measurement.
{"formula": "LaNdZr2O7", "space_group": "Imma", "property": "orbital make-up of the electronic states", "method": {"name": "r²SCAN, with Löwdin's projections of the states", "program": "our DFT code", "known_error": "In our tests on 61 crystals, our DFT code and VASP agreed within 0.05 eV on a centre and 1 point on a share nine times in ten, but another choice of orbitals often changes a share by 10 to 60% of itself, and typically moves a centre by 0.1 eV, or by 0.3 for an early metal's d and 0.7 for a metal's p."}, "notes": ["Our DFT code projects the states on free atoms' orbitals, made orthogonal by Löwdin's method, and our own script averages over energy, so counts and shares are approximate.", "A shell's centre is the mean energy of the middle 80% of its filled states, over all its element's atoms, and its marks are the means around their 10% and 90% points. Its count includes its share of the bonds, so a formally empty shell has one too.", "What a shell has below the lowest energy that is counted, as in the 2s bands of N, O and F, is left out, so its count can be short.", "Energies are from the valence-band top, and states are counted down to −12 eV. A shell may have gaps between its marks, so its centre is a mean and needn't be a level. Weight in a distant band can pull a mark far out, and the centre too.", "The shares of the highest filled and the lowest empty state are means over any states that are degenerate with them. Those within 0.3 eV can differ, since a flatter band nearby can outweigh that state.", "The rest of the states lies in shells that aren't named, such as most elements' outer s, or in no orbital, as between the atoms. Most metals' empty p shells aren't projected on, so their neighbours' counts and shares take in part of that weight.", "The d shells of La and Nd are wide enough to take in part of the neighbours' states, so their weight in the filled states can be too high.", "The f shell of La is empty in the free atom, so its count is mixed in from other states, and its weight in the filled states depends much on the projection.", "r²SCAN puts the empty f levels of La too low, so their share of the lowest empty states can be too high.", "The remaining notes are on the crystal's structure and ground state.", "Nd is calculated as trivalent, with its 4f electrons held in the core, so their moment and levels are left out. Its PAW file is pslibrary's, regenerated with an added f projector that was set by agreement with VASP.", "The gap in r²SCAN is usually too narrow, but the 4f levels that are left out, above all Pr's and Tb's, can really lie inside a wide gap, and make the real one narrower still."], "values": {"filled_shells": {"La 5d": {"electrons_per_atom": 1.1, "centre_eV": -2.33, "lower_mark_eV": -3.3, "upper_mark_eV": -0.9}, "La 4f": {"electrons_per_atom": 0.2, "centre_eV": -1.26, "lower_mark_eV": -2.6, "upper_mark_eV": -0.4}, "Nd 5d": {"electrons_per_atom": 1.1, "centre_eV": -2.32, "lower_mark_eV": -3.3, "upper_mark_eV": -0.9}, "Zr 4d": {"electrons_per_atom": 1.7, "centre_eV": -2.74, "lower_mark_eV": -3.5, "upper_mark_eV": -1.2}, "O 2p": {"electrons_per_atom": 4.9, "centre_eV": -1.7, "lower_mark_eV": -3.2, "upper_mark_eV": -0.4}}, "shares_within_0.3_eV_of_the_valence_band_top_percent": {"O 2p": 95, "Zr 4d": 1, "La 4f": 1, "the rest": 2}, "shares_within_0.3_eV_of_the_conduction_band_bottom_percent": {"Zr 4d": 57, "O 2p": 20, "La 4f": 3, "Nd 5d": 3, "La 5d": 1, "the rest": 17}, "shares_of_the_highest_filled_state_percent": {"O 2p": 98, "La 5d": 1, "the rest": 2}, "shares_of_the_lowest_empty_state_percent": {"Zr 4d": 55, "O 2p": 18, "Nd 5d": 1, "the rest": 26}}, "structure": {"cell": {"a": 7.619, "b": 7.599, "c": 10.763}, "sites": [["La", "4a", 0, 0, 0], ["Nd", "4c", 0.25, 0.25, 0.25], ["Zr", "4b", 0, 0, 0.5], ["Zr", "4d", 0.25, 0.25, 0.75], ["O", "4e", 0, 0.25, 0.1273], ["O", "4e", 0, 0.25, 0.4165], ["O", "4e", 0, 0.25, 0.8322], ["O", "16j", 0.207, 0.0411, 0.6258]], "relaxed_in": "r²SCAN", "starting_structure": "a calculated one from the Materials Project"}, "ground_state": {"method": "r²SCAN", "program": "our DFT code", "energy_above_hull_meV_per_atom": 1, "magnetic_order_without_4f_moments": "none"}, "run_times": {"this_property": ["Our DFT code, r²SCAN single point with density of states (22 atoms, 5×5×5 k-mesh, 11×11×11 k-mesh for the density of states): 81 s on 16 vCPUs (Intel Xeon)."]}}